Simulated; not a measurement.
{"formula": "BiSbSe3", "space_group": "Pnma", "property": "point defect", "of": {"defect": "N on Se's site", "site": ["Se", "4c", 0.2105, 0.25, 0.3049]}, "method": {"name": "r²SCAN+rVV10 supercell at one k-point, searched from several starting structures in PBEsol, corrected for its size, and set against HSE06's band edges", "program": "VASP 6.6.1, with our DFT code for the band edges and the permittivity, and pydefect 0.10.1 for the correction", "known_error": "Twenty-four acceptors' levels were 0.26 eV from measured ones on average, and mostly too deep; formation energies were 0.5 eV off for Schottky and Frenkel pairs, nearly all in halides, and a like calculation of neutral oxygen vacancies was 0.8 eV off."}, "notes": ["Charges from +3 to −1 were calculated, in a supercell of 60 atoms whose images lie 11.6 Å apart. There, at one mean-value k-point, away from Γ, VASP relaxed 18 defect structures with PBEsol, and then, with r²SCAN+rVV10, the best at each charge that the defect held. A relaxation stops, often at its first step in the second functional, once it is predicted to gain under 4 meV more in the first or 8 meV in the second, and that gain is counted. One that runs out of steps may have up to 50 meV left. The size correction (after Kumagai and Oba) uses a static permittivity of 16 to 128 by axis. Of three sites it is on the one that is lowest at a charge of −1, by 0.09 and 0.36 eV in PBEsol. Its other charges were started only there, and on another site its levels may differ.", "N₂ is taken as no richer than at 1000 K and 1 bar, and all else is at 0 K.", "The remaining notes are on the crystal's structure and ground state.", "The ground state's band edges weren't searched for again with spin–orbit coupling, so its gap with that may be too wide. The ground state's two gaps alone don't show whether spin–orbit coupling has inverted the bands.", "Without spin–orbit coupling, the gap in r²SCAN+rVV10 of a compound of Pb, Bi or Po can be far wider than the real one, as it is in PbTe and Bi₂Te₃.", "With spin–orbit coupling a gap in r²SCAN+rVV10 is usually too narrow, unless the bands are inverted, so it needn't be nearer the real one than the gap without."], "caution": "Some of these results are doubtful; see the notes after them.", "values": {"host_band_gap_eV": 1.34, "stable_charges": [3, -1], "transition_levels": [{"charges": "+3/-1", "above_valence_band_eV": null, "below_conduction_band_eV": null}], "formation_energy_with_fermi_level_at_valence_band_top_eV": {"+3": null, "+2": 3.0, "+1": 3.1, "-1": 3.38}, "formation_energy_with_fermi_level_in_mid_gap_eV": 2.71, "growth_for_these_energies": {"favours_the_defect": "most", "chemical_potentials_from_elements_at_0_K_eV": {"N": -1.03, "Se": -0.48}, "in_equilibrium_with": ["the phases into which the crystal would decompose, in its place", "N₂ gas at 1000 K and 1 bar", "elemental Sb", "solid Sb₂Se₃ from the Materials Project"]}}, "structure": {"cell": {"a": 11.902, "b": 4.065, "c": 11.578}, "sites": [["Bi", "4c", 0.0098, 0.25, 0.1671], ["Sb", "4c", 0.3517, 0.25, 0.9546], ["Se", "4c", 0.0543, 0.25, 0.6293], ["Se", "4c", 0.2105, 0.25, 0.3049], ["Se", "4c", 0.3728, 0.25, 0.5556]], "relaxed_in": "r²SCAN+rVV10", "starting_structure": "a calculated one from the Materials Project"}, "ground_state": {"method": "r²SCAN+rVV10", "program": "our DFT code", "energy_above_hull_meV_per_atom": 5, "magnetic_order": "none"}, "notes_on_the_results": {"notes": ["Aligned by the mean electrostatic potential, HSE06's valence-band top lies 0.18 eV below r²SCAN+rVV10's, and its conduction-band bottom 0.10 eV above r²SCAN+rVV10's, whose gap is 1.06 eV with the supercell's settings. These values leave out spin–orbit coupling, which narrows the ground state's gap by 0.29 eV. Unless it is said below, a deep level stays put while those edges move, so its depth changes by that edge's shift.", "At a charge of −1, it has 2 Sb at 2.10 Å and 1 Bi at 2.27 Å, where Se had 2 Sb at 2.77 Å and 1 Bi at 2.87 Å, and lies 0.6 Å off the site. At a charge of +3, it has 1 Se at 1.85 Å and 2 Sb at 2.09 to 2.44 Å, where Se had 2 Sb at 2.77 Å and 1 Bi at 2.87 Å (of which 1 Bi is now 4.46 Å away), and lies 1.7 Å off the site.", "At a charge of +1 it or the atoms near it can rearrange, but the best such structure that was found misses being stable by 0.17 eV where it comes nearest: it has 1 Se at 1.93 Å and 2 Sb at 2.17 Å, where Se had 2 Sb at 2.77 Å and 1 Bi at 2.87 Å (of which 1 Bi is now 4.20 Å away), and lies 1.4 Å off the site.", "These energies put the crystal 5 meV per atom above its competing phases of other formulas, which is within the functional's error, so it is taken as level with them, which narrows the chemical potentials' range or fixes them.", "These numbers aren't settled, and are only for information. With the Fermi level at the valence-band top, the formation energy came out at 2.49 eV at a charge of +3. Counted from the valence-band top, the runs put the level (+3/−1) at 0.22 eV.", "The energy at a charge of +3 and the levels beside it aren't settled, since they turn on whether one of its orbitals shifts with a band edge from r²SCAN to HSE06. Only the nearest neighbours are listed, so longer bonds may be left out."]}, "run_times": {"this_property": ["Our DFT code, r²SCAN single point (20 atoms, 20 k-points): 20 s on 4 vCPUs (Intel Xeon 6975P-C).", "Our DFT code, r²SCAN single point (20 atoms, 84 k-points): 15 s on 16 vCPUs (AMD EPYC).", "Our DFT code, r²SCAN single point with band energies, 3 runs (20 atoms, 20 k-points): from 13 s (bands at 22 k-points) to 21 s (bands at 54 k-points) on 16 vCPUs (AMD EPYC), summing to 50 s.", "Our DFT code, r²SCAN single point with band energies, 3 runs (20 atoms): from 18 s (20 k-points, bands at 10 k-points) to 28 s (32 k-points, bands at 4 k-points) on 4 vCPUs, summing to 72 s.", "Our DFT code, HSE06 single point with band energies (20 atoms, 32 k-points, bands at 3 k-points): 4.4 min on 32 vCPUs (AMD EPYC).", "Our DFT code, r²SCAN DFPT Γ-point phonons, permittivity and Born charges with their ground state (20 atoms, 40 k-points, further k-points of its own for the field's response): 49 min on 4 vCPUs (AMD EPYC 7R43).", "pydefect, finite-size charge corrections, 22 runs: 2 to 3 s each on 4 vCPUs (AMD EPYC), summing to 55 s.", "Its runs, timed or not, include those on the perfect crystal, and any on an element, but not those behind its hull of competing phases."]}}